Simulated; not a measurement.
{"material": "A free film of cubic (fluorite, Fm-3m) CeO2 with (111) faces, 5 layers of cations thick, at its crystal's own lattice, with 3 × (H2O taken up) on each face of the cell", "series": ["A free film of cubic (fluorite, Fm-3m) CeO2 with (111) faces, 5 layers of cations thick, at its crystal's own lattice, with both faces ended alike. What changes is the ending.", "A free film of cubic (fluorite, Fm-3m) CeO2 with (111) faces, 5 layers of cations thick, at its crystal's own lattice, with n × (H2O taken up) on each face of the cell. What changes is the number n."], "method": "Plane-wave PAW DFT in VASP 6.6.1, with static nuclei and a 600 eV cutoff, on a neutral periodic film of Ce20O46H12 with 14 Å of vacuum and a dipole correction. It was cut from the crystal's r²SCAN+rVV10 structure (indexed on a cell of 5.427, 5.427 and 5.427 Å at 90.0°, 90.0° and 90.0°), with a face of 7.675 × 7.675 Å at 60.0°. Energies are on a 1×2 k-mesh that is shifted off Γ. Levels are on a 2×2 one with Γ, which can miss a band's edge, and so are HSE06's energies, as differences from r²SCAN+rVV10's. One-shot HSE06 is HSE06's energy and levels on r²SCAN+rVV10's orbitals, without self-consistency. There is no vibrational energy, substrate or electrode. The learned potential PET-MAD, with an electrostatic term of ours, relaxed 633 arrangements of a face on 1 cut of the crystal, with the inside held, and then 48 whole films. It also relaxed 2 starts made from the forms that like films take at another thickness or strain, in a smaller cell or in a like compound. With steps from PET-MAD, r²SCAN+rVV10 relaxed 3 structures, and this is the lowest that keeps the phase. The others ended +0.02 and +0.02 eV from it. No larger cell was searched, and no other phase unless this film or a like one fell into it. Every atom was free, with no symmetry. The other functionals' values are single points on that structure and on its crystal's. By our own marks, a film keeps its phase if at most a twentieth of its middle layers' bonds break, as few are new, and as vectors they lie within 0.35 Å of the crystal's on average. A bond that moves by over 1.2 Å counts as broken.", "known_errors": ["r²SCAN+rVV10's adsorption energies of water, with no vibrations, against 10 heats measured on oxides' powders: 39% off on average (our mark is 25%), and 10 are too large in size; the changes between them are 59% off (mark 50%), and 26 of 33 go the right way. This missed our marks.", "r²SCAN+rVV10's adsorption energies of water and ammonia, with no vibrations, against 6 from thermal desorption off single faces of TiO2 and MgO: 24% off on average (our mark is 25%), and 5 are too large in size; the changes between them are 40% off (mark 50%), and 6 of 6 go the right way. This met our marks.", "r²SCAN+rVV10's surface energies with water, against 7 measured on powders: 62% off on average (our mark is 25%), and 0 are too large in size; the changes between them are 92% off (mark 50%), and 13 of 17 go the right way. This missed our marks.", "The crystals' ionisation energies in HSE06, one-shot or self-consistent, against 9 from photoemission on oxides and GaN: 7% off on average (our mark is 10%), and 3 are too large in size; the changes between them are 71% off (mark 50%), and 24 of 27 go the right way. This missed our marks.", "A search with twice the effort, from another seed, found a lower form, by over 0.02 J/m², in 3 of 34 films with an ending or moved ions that keep their phase. The largest gain was 0.09 J/m², or 8% of their mean surface energy.", "The records give the forms so found, but a film with no such start may have missed as much.", "With hydrogen on the faces, the levels depend on which of several nearly tied arrangements is lowest. In 33 of our first 94 watered films with several forms, those within 0.1 eV of each other differed by over 0.5 eV in the vacuum's step, and by up to 1.9 eV, or 30% of an ionisation energy.", "In PBEsol, Quantum ESPRESSO's energies for each area differ from VASP's by 1.1% on average, in 82 of our bare films.", "On average over the 20 of our bare CeO2 films that had both, one-shot HSE06 differs from self-consistent HSE06 by 1.1% in the energy for each area, -0.05 eV (-0.7%) in the ionisation energy and +1.02 eV (+32.1%) in the gap."], "thickness_at_the_crystal's_density_nm": 1.57, "r²SCAN+rVV10_phase": "Of the 64 bonds that its middle has as cut, it has broken 0, and it has made 0 new. As vectors they lie 0.02 Å from the crystal's. The coordination there is 8.0. So it keeps its phase.", "energies": {"about": "The film's energy over that of its crystal and the gases, for the area of its two faces, so it's their mean. The cell takes up 6 H2O, as free molecules at 0 K.", "surface_energy_J_per_m2": {"r²SCAN+rVV10": 0.294, "r²SCAN": 0.199, "PBEsol": 0.183, "LDA": 0.077, "one-shot HSE06": 0.242, "spread_as_percent_of_the_main_value": 74}, "the_compound's_usual_phase": "cubic (fluorite, Fm-3m)", "the_film's_energy_over_that_phase's_crystal_and_the_gases_meV_per_cation": {"r²SCAN+rVV10": 93.7, "r²SCAN": 63.3, "PBEsol": 58.2, "LDA": 24.4, "one-shot HSE06": 77.2}, "coverage": "5.88 × (H2O taken up) per nm²", "energy_of_the_change_from_the_bare_film_eV": {"for": "each (H2O taken up)", "r²SCAN+rVV10": -0.808, "r²SCAN": -0.683, "PBEsol": -0.683, "LDA": -1.0, "one-shot HSE06": -0.595, "methods_agree_on_the_sign": "yes"}}, "r²SCAN+rVV10_stress": {"about": "The film's stress beyond its crystal's, as the mean of its two faces. It's positive where a face would shrink, and x is along the cell's first axis.", "surface_stress_N_per_m": {"xx": 1.1, "yy": 1.13, "xy": 0.18}}, "levels_eV": {"the_top's_vacuum_over_the_bottom's": {"r²SCAN+rVV10": 0.43, "r²SCAN": 0.43, "PBEsol": 0.42, "LDA": 0.43}, "about_the_edges": "Against the vacuum beside each face. The film's own edges are its last filled and first empty levels, wherever in the film they lie. The crystal's edges are those of the bulk, placed by the mean potential at the middle layers' cations, so they leave out surface states and confinement.", "the_film's_own_edges": {"r²SCAN+rVV10": {"top": {"ionisation_energy": 6.53, "electron_affinity": 4.43}, "bottom": {"ionisation_energy": 6.11, "electron_affinity": 4.0}, "gap": 2.1}, "one-shot HSE06": {"top": {"ionisation_energy": 7.09, "electron_affinity": 2.7}, "bottom": {"ionisation_energy": 6.67, "electron_affinity": 2.27}, "gap": 4.4}}, "the_crystal's_edges": {"r²SCAN+rVV10": {"top": {"ionisation_energy": 6.62, "electron_affinity": 4.44}, "bottom": {"ionisation_energy": 6.19, "electron_affinity": 4.02}, "gap": 2.18}, "one-shot HSE06": {"top": {"ionisation_energy": 7.16, "electron_affinity": 2.72}, "bottom": {"ionisation_energy": 6.74, "electron_affinity": 2.3}, "gap": 4.44}}, "change_in_the_crystal's_ionisation_energy_from_the_bare_film_as_the_faces'_mean": {"r²SCAN+rVV10": -0.26, "one-shot HSE06": -0.26, "methods_agree_on_the_sign": "yes"}}, "r²SCAN+rVV10_structure": {"about": "Coordinations are Hoppe's effective ones, with their weighted bond lengths. An anion's charge is Bader's, with its hydrogens'. A face's anions are those down to 1.2 Å under its outer layer of cations.", "space_group_within_0.05_A": "P1", "its_cut_leaves_two_like_faces": true, "the_crystal": {"coordination": 8.0, "bond_A": 2.35, "bader_charge_e": 2.39, "anions": ["8 O on 4 cations at 2.35 Å, -1.19 e"]}, "layers_of_cations_from_the_top": {"coordination": [7.3, 8.0, 8.0, 8.0, 7.2], "bond_A": [2.338, 2.349, 2.35, 2.349, 2.336], "bader_charge_e": [2.39, 2.39, 2.39, 2.39, 2.39]}, "spacings_between_them_A": [3.126, 3.135, 3.135, 3.125], "their_changes_from_the_crystal's_percent": [-0.2, 0.1, 0.1, -0.3], "each_face's_anions_and_any_foreign_ones_inside": {"top": ["3 O on 3 cations at 2.29 Å, -1.16 e", "4 O on 4 cations at 2.35 Å, -1.18 e", "1 OH on 1 cation at 2.36 Å, -0.68 e", "1 OH on 3 cations at 2.52 Å, -0.68 e", "2 OH2 on 1 cation at 2.59 Å, -0.00 e"], "bottom": ["3 O on 3 cations at 2.29 Å, -1.15 e", "4 O on 4 cations at 2.35 Å, -1.18 e", "1 OH on 1 cation at 2.39 Å, -0.69 e", "1 OH on 3 cations at 2.53 Å, -0.69 e", "2 OH2 on 1 cation at 2.63 Å, -0.00 e"]}, "cell_A": [[7.675, 0.0, 0.0], [3.837, 6.646, 0.0], [0.0, 0.0, 32.6]], "fractional_positions": {"H": "0.7840 0.8717 0.7847; 0.6780 0.3464 0.7737; 0.1185 0.8217 0.7713; 0.8390 0.1180 0.7698; 0.3401 0.6453 0.7649; 0.9934 0.4991 0.7554; 0.5076 0.5093 0.2460; 0.6761 0.9417 0.2318; 0.3811 0.9619 0.2283; 0.8340 0.0165 0.2274; 0.2782 0.1862 0.2168; 0.7028 0.6566 0.2153", "O": "0.8200 0.2576 0.7693; 0.2606 0.7894 0.7693; 0.8666 0.8890 0.7648; 0.0062 0.4895 0.7259; 0.4988 0.4933 0.7165; 0.4936 0.0017 0.7143; 0.0082 0.0029 0.7045; 0.6808 0.6578 0.6701; 0.1621 0.6514 0.6690; 0.6622 0.1677 0.6679; 0.1621 0.1895 0.6672; 0.3344 0.8326 0.6232; 0.8318 0.8361 0.6206; 0.8306 0.3319 0.6204; 0.3397 0.3319 0.6193; 0.0003 0.4995 0.5733; 0.0045 0.9981 0.5726; 0.4988 0.9973 0.5726; 0.4993 0.5045 0.5724; 0.6680 0.1654 0.5247; 0.6694 0.6664 0.5247; 0.1657 0.6663 0.5246; 0.1668 0.1676 0.5243; 0.3354 0.8312 0.4767; 0.3354 0.3336 0.4766; 0.8320 0.3342 0.4766; 0.8337 0.8334 0.4763; 0.0027 0.0028 0.4288; 0.0028 0.4950 0.4286; 0.4965 0.0018 0.4285; 0.5013 0.4993 0.4278; 0.1613 0.6711 0.3817; 0.6701 0.6676 0.3808; 0.6716 0.1608 0.3807; 0.1665 0.1659 0.3777; 0.3398 0.3513 0.3339; 0.8392 0.8273 0.3330; 0.3425 0.8096 0.3323; 0.8183 0.3412 0.3312; 0.4929 0.0095 0.2966; 0.0043 0.9948 0.2872; 0.0088 0.4935 0.2858; 0.4951 0.4930 0.2750; 0.6254 0.7561 0.2357; 0.6930 0.0639 0.2321; 0.2483 0.0881 0.2281", "Ce": "0.8296 0.8421 0.6945; 0.3353 0.8342 0.6933; 0.8299 0.3285 0.6921; 0.3420 0.3276 0.6905; 0.6683 0.6663 0.5971; 0.1660 0.6668 0.5971; 0.1666 0.1676 0.5968; 0.6685 0.1651 0.5958; 0.5006 0.5006 0.5007; 0.0008 0.4994 0.5006; 0.5000 0.9994 0.5006; 0.0017 0.9997 0.5004; 0.8332 0.8326 0.4052; 0.3347 0.3335 0.4044; 0.8333 0.3340 0.4041; 0.3357 0.8318 0.4039; 0.1604 0.6687 0.3106; 0.6717 0.1573 0.3092; 0.1637 0.1671 0.3075; 0.6720 0.6706 0.3069"}}, "run_times": ["a crystal's r²SCAN+rVV10 relaxation in VASP, with steps from PET-MAD (12 atoms): 352 s on 16 vCPUs (AMD EPYC).", "a search of the faces with the learned potential PET-MAD, 5 runs (60 to 78 atoms): 250 to 1,146 s each on 16 vCPUs (AMD EPYC, Intel Xeon).", "a film's r²SCAN+rVV10 relaxation in VASP, with steps from PET-MAD, 7 runs (60 to 78 atoms): 969 to 2,752 s each on 16 vCPUs (AMD EPYC, Intel Xeon).", "relaxations with the learned potential PET-MAD, 4 runs (60 to 78 atoms): 48 to 90 s each on 8 vCPUs (AMD EPYC, Intel Xeon).", "a film's single points in VASP, in r²SCAN+rVV10, r²SCAN, PBEsol and the LDA, with Bader's charges by critic2, 2 runs (60 to 78 atoms): 1,842 to 2,116 s each on 16 vCPUs (Intel Xeon).", "a film's one-shot HSE06 single point in VASP, after one in r²SCAN+rVV10 (78 atoms): 1,492 s on 32 vCPUs (AMD EPYC).", "a crystal's single points in VASP, in r²SCAN+rVV10, r²SCAN, PBEsol and the LDA, with Bader's charges by critic2 (12 atoms): 293 s on 8 vCPUs (AMD EPYC).", "a crystal's one-shot HSE06 single point in VASP, after one in r²SCAN+rVV10, 2 runs (12 atoms): 158 to 284 s each on 8 vCPUs (AMD EPYC).", "a crystal's single points in VASP, in r²SCAN+rVV10, r²SCAN, PBEsol and the LDA, with Bader's charges by critic2 (12 atoms): 230 s on 16 vCPUs (AMD EPYC).", "a film's one-shot HSE06 single point in VASP, after one in r²SCAN+rVV10 (60 atoms): 2,303 s on 16 vCPUs (Intel Xeon).", "a molecule's r²SCAN+rVV10 relaxation in VASP, and its single points in the other functionals (3 atoms): 457 s on 16 vCPUs (AMD EPYC)."]}